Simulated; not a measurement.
{"step": "SiH2Cl2* → SiHCl2* + H*", "face": "Mo(111)", "about": "Part of a network of reactions for the thermal atomic layer deposition of Mo on itself. The slab was cut from the crystal at rev-vdW-DF2's lattice (a = 3.149 Å), and is 9.7 Å thick, with its lowest 50% of atoms held. In rev-vdW-DF2 its surface energy is 8% above that of the lowest face that was tried, (110). In rev-vdW-DF2's tests of this slab with Cl, CO and an adatom, a finer k-mesh than the energies' moved an energy of adsorption by up to 0.03 eV (1.5%), a wider cell (where the site was the same) by 0.010 eV (0.6%), and more held layers by 0.06 eV (3.7%), where the percentages are of those energies' mean size.", "method": "Plane-wave PAW DFT in our DFT code. rev-vdW-DF2 made the structures and vibrations, from starts that learned potentials proposed, and r²SCAN+rVV10, optB88-vdW and RPBE are single points on those structures. optB88-vdW is close kin to rev-vdW-DF2, so their agreement shows little, and RPBE has no dispersion, so it binds large fragments too weakly. A star marks what is adsorbed. Each fragment is alone in its cell on a clean face, where a film that grows is crowded and rough. Energies are electronic, with no zero-point energy unless they say so. The slab is Mo84, with its lowest 42 atoms held, in a cell of 1.20 nm² by 25 Å, with a dipole correction. Its k-mesh is 2×2 shifted for structures and 3×3 shifted for energies, which are extrapolated from a Gaussian smearing of 0.2 eV. Each energy had a search for lower electronic states. rev-vdW-DF2's also tested for a magnet, and the other methods have spin only where it found one. Wavenumbers are with the slab held still, so by the reduced mass the stretch of a bond to one of its atoms is too low, by up to about half where that atom is much the lighter. Reactants and products are each at their lowest found, and apart, from runs that aren't among those timed here. For a metal complex that any cycle doses, a whole silane, H2, O2, O3 and N2O, that is only among the forms in which it lands from the gas. Free molecules and solids were relaxed in rev-vdW-DF2 too, in cells and meshes of their own, and each method has one cutoff for them and the slab. Atoms count as bonded within 1.22 times the sum of their covalent radii plus 0.1 Å, and hollows of different stacking aren't told apart.", "search": "The learned potential PET-MAD began 18 scans and 40 guesses with the bonds half made, and refined the lowest, which it also tried at 24 other places. Another learned potential climbed from 32 copies of the lowest tops. DFT tried 3 of the lowest paths, and a lower one may exist. Moves between sites and conformers are taken to be faster than the step. One calculator jumped between all these structures, which is the likely cause of any warning on its trajectory's energy.", "known_errors": ["Against 15 barriers of small molecules on Ru, Rh, Ir and NiAl, derived from measurements (three are those of functionals that match molecular beams, one of them RPBE), the mean absolute error was 0.41 eV (46% of the mean size) in rev-vdW-DF2, 0.50 (55%) in r²SCAN+rVV10, 0.35 (39%) in optB88-vdW and 0.16 (18%) in RPBE. On average rev-vdW-DF2 put the 7 from the gas 0.56 eV (77%) too low, the 5 splittings on the surface 0.29 eV (31%) too low and the 3 recombinations 0.28 eV (22%) too high. In rev-vdW-DF2, 29 differences between them of over 0.2 eV (0.87 on average) were 58% off, and 86% had the right sign. So rev-vdW-DF2 missed our pass mark (0.2 eV and 25%, with differences under 50% off and 85% right in sign). RPBE met it. Trends between faces are barely tested. No measured case had a halogen, a precursor or a large ligand, or was on Mo or a silicide.", "A random 162 steps were searched again on PET-MAD alone, about three times as hard and from another seed. In rev-vdW-DF2 its top was over 0.1 eV lower (about 14% of a typical barrier) in 24, and that much higher in 11. Only 10 of the lower ones were converged saddles that lead to the products, and those were at most 0.5 eV lower.", "As a test of the program alone, VASP made r²SCAN+rVV10 single points on the same structures for 1099 steps of smaller fragments without spin. Its barriers differed from our DFT code's by a mean 0.004 eV (0.6% of their mean size), and by at most 0.03."], "outcome": "The top is a saddle that was converged on DFT's forces, with a negative curvature along its mode. DFT relaxations from its two sides gave the structures before and after it. Those could stop at 0.05 eV/Å, so either may be a shelf and no true minimum.", "top_above_the_reactants_eV": {"rev-vdW-DF2": 0.06, "r²SCAN+rVV10": 0.07, "optB88-vdW": 0.06, "RPBE": 0.07, "range": "0.01 eV, of values near zero (0.01 eV without RPBE)"}, "top_above_the_free_molecule_eV": {"rev-vdW-DF2": -1.94, "r²SCAN+rVV10": -2.17, "optB88-vdW": -1.89, "RPBE": -1.07, "range": "1.10 eV, 62% of their mean size (0.28 eV without RPBE)", "signs": "agree"}, "reaction_energy_eV": {"rev-vdW-DF2": -0.86, "r²SCAN+rVV10": -0.98, "optB88-vdW": -0.86, "RPBE": -0.8, "range": "0.18 eV, 21% of their mean size (0.12 eV without RPBE)", "signs": "agree"}, "rates": {"about": "By transition-state theory, at kT/h over the highest in free energy of the top and the two sides, with no tunnelling, diffusion or count of equivalent paths. Where two fragments meet, a constant is per site, and is to be multiplied by both coverages. The adsorbate's atoms vibrate harmonically on a rigid slab, with imaginary modes and those under 50 cm⁻¹ raised to that, which understates the entropy of what is loosely bound.", "°C": [200, 300, 400], "forward": {"rev-vdW-DF2_zero_point_change_to_the_top_eV": -0.04, "rev-vdW-DF2_prefactor_over_the_top_at_300_°C_per_s": "8.3e+12", "log10_rate_constant_per_s": {"rev-vdW-DF2": [12.7, 12.8, 12.8], "r²SCAN+rVV10": [12.5, 12.7, 12.7], "optB88-vdW": [12.7, 12.8, 12.8], "RPBE": [12.6, 12.7, 12.8], "range": [0.2, 0.1, 0.1], "range_without_RPBE": [0.2, 0.1, 0.1]}}, "backward": {"rev-vdW-DF2_zero_point_change_to_the_top_eV": -0.02, "rev-vdW-DF2_prefactor_over_the_top_at_300_°C_per_s": "9.6e+12", "log10_rate_constant_per_s": {"rev-vdW-DF2": [3.3, 5.1, 6.3], "r²SCAN+rVV10": [1.9, 3.9, 5.3], "optB88-vdW": [3.4, 5.1, 6.3], "RPBE": [3.9, 5.5, 6.6], "range": [2.0, 1.6, 1.3], "range_without_RPBE": [1.5, 1.2, 1.0]}}, "from_the_gas": {"about": "Of an ideal gas that is trapped at every collision, and then either leaves or takes this step, on 15 sites a nm².", "collisions_per_site_and_s_at_10_Pa": [8000.0, 7300.0, 6700.0], "log10_chance_per_collision": {"rev-vdW-DF2": [0.0, 0.0, 0.0], "r²SCAN+rVV10": [0.0, 0.0, 0.0], "optB88-vdW": [0.0, 0.0, 0.0], "RPBE": [0.0, 0.0, 0.0], "range": [0.0, 0.0, 0.0], "range_without_RPBE": [0.0, 0.0, 0.0]}}}, "in_rev-vdW-DF2": {"apart": {"SiH2Cl2*": "Si to 3 Mo; H to 1 Mo (×2); Cl to 1 Mo", "SiHCl2*": "Cl to 1 Mo (×2); Si to 4 Mo; H to 1 Mo", "H*": "H to 2 Mo"}, "along_the_path": {"before": {"eV_against_the_top_on_the_structures_mesh": -0.07, "parting_Si2–H3_Å": 1.73, "bonded": "Si to 3 Mo; H to 1 Mo (×2); Cl to 1 Mo"}, "top": {"eV_against_the_top_on_the_structures_mesh": 0.0, "parting_Si2–H3_Å": 2.2, "bonded": "Si to 3 Mo; H to 1 Mo (×2); Cl to 1 Mo"}, "after": {"eV_against_the_top_on_the_structures_mesh": -0.96, "parting_Si2–H3_Å": 4.21, "bonded": "Cl to 1 Mo (×2); Si to 4 Mo; H to 2 Mo; H to 1 Mo"}}, "at_the_top": {"bonds_to_the_slab_Å": {"Si2–Mo(s)": [2.46, 2.81, 2.84], "H3–Mo(s)": [1.79], "H4–Mo(s)": [1.94], "Cl5–Mo(s)": [2.6]}, "own_bonds_Å": {"Cl1–Si2": 2.1, "Si2–H4": 1.66, "Si2–Cl5": 2.23}, "bader_charge_e": -0.89, "bader_charges_e": {"Cl1": -0.73, "Si2": 1.49, "H3": -0.37, "H4": -0.59, "Cl5": -0.69}, "work_function_eV": {"clean": 4.27, "with_it": 4.68}, "d_band_centre_of_the_bonded_atoms_when_clean_eV": -0.12, "largest_move_of_a_slab_atom_Å": 0.12, "wavenumbers_cm-1": "354i 45 66 78 86 161 190 232 340 492 570 616 1223 1303 1555", "structure_Å": "Cl1 0.00 0.00 3.22; Si2 -0.07 -1.36 1.62; H3 2.09 -0.93 1.53; H4 -1.69 -1.62 1.86; Cl5 0.53 -3.32 2.52; Mo(s) 0.10 -1.78 -0.80; Mo(s) -2.47 -1.31 0.11; Mo(s) 1.78 0.10 0.09; Mo(s) 0.91 -4.21 0.11"}}, "doubts": ["Some of these results are doubtful; see the notes after them."], "notes_on_the_results": {"doubts": ["On PET-MAD the molecule broke as it landed in 91 of 112 tries, so it probably also has a faster way to split than this one."]}, "run_times": ["a search for a fragment's poses with the learned potential PET-MAD (89 atoms): 1,711 s on 16 vCPUs (Intel Xeon).", "a search for a step's saddles with the learned potential PET-MAD (89 atoms): 1,586 s on 16 vCPUs (Intel Xeon).", "rev-vdW-DF2 search for a saddle and its ends in our DFT code, with the learned potential PET-MAD choosing the steps, 3 runs (89 atoms): 544 to 747 s each on 16 vCPUs (AMD EPYC).", "rev-vdW-DF2 relaxation of a slab in our DFT code (84 atoms): 71 s on 16 vCPUs (Intel Xeon).", "rev-vdW-DF2 single point on a slab in our DFT code, with a search for lower electronic states, 3 runs (84 to 89 atoms): 55 to 929 s each on 16 vCPUs (AMD EPYC, Intel Xeon).", "r²SCAN+rVV10 single point on a slab in our DFT code, with a search for lower electronic states, 2 runs (84 to 89 atoms): 183 to 248 s each on 16 vCPUs (AMD EPYC).", "optB88-vdW single point on a slab in our DFT code, with a search for lower electronic states, 2 runs (84 to 89 atoms): 75 to 81 s each on 16 vCPUs (AMD EPYC, Intel Xeon).", "RPBE single point on a slab in our DFT code, with a search for lower electronic states, 2 runs (84 to 89 atoms): 168 to 176 s each on 16 vCPUs (Intel Xeon).", "searches for saddles and their ends with a learned potential, and not DFT (89 atoms): 25 s on one shared H100.", "rev-vdW-DF2 force constants of an adsorbate by finite differences in our DFT code (89 atoms): 720 s on 16 vCPUs (AMD EPYC)."]}